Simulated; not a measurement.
{"formula": "K4RuO5", "space_group": "C2", "property": "lattice thermal conductivity", "of": {"temperature_K": 300}, "method": {"name": "harmonic phonons by finite displacements in r²SCAN", "program": "Our DFT code for the forces and phonopy 4.13 for the interpolation, with our own scripts for the force constants and sums", "known_error": "In our tests of r²SCAN, 11 of 136 crystals with a measured structure had an imaginary mode, and in 7 crystals whose lowest mode was at 20i to 73i cm⁻¹, VASP's lay within 9 cm⁻¹ of it."}, "notes": ["Wavevectors q are in the reciprocal axes of the conventional cell.", "The remaining notes are on the crystal's structure and ground state.", "r²SCAN can choose the wrong magnetic order, or give one to a crystal that really has none."], "caution": "The crystal's structure or ground state is in some doubt; see the notes after the results.", "structure": {"cell": {"a": 11.13, "b": 5.617, "c": 7.562, "beta": 130.65}, "sites": [["K", "4c", 0.1199, 0, 0.8308], ["K", "4c", 0.1958, 0.5366, 0.6034], ["Ru", "2a", 0, 0.4814, 0], ["O", "2a", 0, 0.1629, 0], ["O", "4c", 0.0731, 0.4926, 0.824], ["O", "4c", 0.1847, 0.6179, 0.2458]], "relaxed_in": "r²SCAN", "starting_structure": "a calculated one from the Alexandria database"}, "values": {"conductivity_W_per_m_K": null}, "ground_state": {"method": "r²SCAN", "program": "our DFT code", "energy_above_hull_meV_per_atom": 25, "magnetic_order": "antiferromagnetic"}, "notes_on_the_results": {"notes": ["No conductivity was calculated, since the Boltzmann equation needs every phonon to be real.", "There are imaginary modes at 2 of the 6 wavevectors that were calculated. The lowest calculated mode is 32i cm⁻¹ at q = (1/2, 1/2, 0). It has 52% of its kinetic energy on O and 41% on K. O moves furthest. So the crystal would distort at 0 K, unless zero-point motion prevents it. Heat can make such a structure stable, which harmonic phonons can't show.", "The remaining notes are on the crystal's structure and ground state.", "The crystal's relaxation began in space group I4 with 10 atoms in the primitive cell, and didn't keep that symmetry.", "The crystal lies 25 meV per atom above another structure of this formula, one built by analogy with a form of K₄MoO₅, in space group P-1.", "Without a U, the gap in r²SCAN of a compound with moments on an open d shell can be several times too narrow.", "The ground state leaves out spin–orbit coupling, which is strong on Ru, and can change or remove the moments, and with them the order and any gap."]}, "run_times": {"this_property": ["Our DFT code, r²SCAN single point, 143 runs (spin-polarised): from 18 s (20 atoms, 64 k-points) to 4.5 min (40 atoms, 32 k-points) on 16 vCPUs, summing to 2.6 h.", "Our DFT code, PBEsol+U single point, 4 runs (20 atoms, spin-polarised): from 13 s (16 k-points, light settings) to 33 s (24 k-points) on 4 vCPUs (Intel Xeon), summing to 99 s.", "Our DFT code, PBEsol+U single point (20 atoms, 120 k-points, spin-polarised): 32 s on 16 vCPUs (Intel Xeon).", "Our DFT code, PBEsol+U search for the lowest filling of the orbitals, 2 runs (20 atoms, 9 k-points, spin-polarised, light settings): 22 to 23 s each on 4 vCPUs (Intel Xeon).", "Our DFT code, PBEsol+U relaxation (20 atoms, 24 k-points, spin-polarised, 5 steps): 19 s on 16 vCPUs (Intel Xeon).", "Our DFT code, PBEsol+U single point with band energies, 2 runs (20 atoms, 120 k-points, spin-polarised): 46 s (bands at 29 k-points) and 69 s (bands at 63 k-points) on 16 vCPUs (Intel Xeon).", "Our DFT code, PBEsol+U DFPT permittivity and Born charges with their ground state (20 atoms, 72 k-points, further k-points of its own for the field's response, spin-polarised): 2.6 min on 16 vCPUs (Intel Xeon).", "phonopy, phonon spectrum and thermal properties from given force constants (10 atoms): 5 s on 4 vCPUs (AMD EPYC).", "phonopy, phonon density of states from given force constants (10 atoms): 3 s on 4 vCPUs (AMD EPYC).", "Together these used 43 vCPU-hours."]}}